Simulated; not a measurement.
{"formula": "CaAl4O7", "space_group": "C2/c", "property": "thermal expansion", "method": {"name": "the quasi-harmonic approximation to first order (Grüneisen's relation), by finite displacements in r²SCAN", "program": "The DFT code for the forces and stresses, with our own scripts for the phonons and their sums", "known_error": "In our test of r²SCAN on 31 insulators without moments, mostly simple and all bonded in three dimensions, which left out unsettled results, the mean coefficient near 300 K was typically 9% from the measured one, and nine in ten were within 20%."}, "notes": ["Wavevectors q are in the reciprocal axes of the conventional cell.", "The remaining notes are on the crystal's structure and ground state.", "The gap in r²SCAN is typically 20 to 30% too narrow, by our tests."], "structure": {"cell": {"a": 12.855, "b": 8.876, "c": 5.449, "beta": 106.51}, "sites": [["Ca", "4e", 0, 0.1937, 0.25], ["Al", "8f", 0.1204, 0.4405, 0.7442], ["Al", "8f", 0.1632, 0.0861, 0.8038], ["O", "4e", 0, 0.4681, 0.25], ["O", "8f", 0.1152, 0.0532, 0.0689], ["O", "8f", 0.1185, 0.2549, 0.6489], ["O", "8f", 0.1929, 0.4436, 0.0808]], "relaxed_in": "r²SCAN", "starting_structure": "a measured one from the Crystallography Open Database"}, "values": {"mean_linear_expansion_at_300_K_1e-6_per_K": null}, "measured": ["The measured bulk modulus is 123 GPa, by high-pressure x-ray diffraction, on a single crystal (Cámara et al., Il tempo del pianeta Terra e il tempo dell’uomo: le geoscienze tra passato e futuro, 2019)."], "ground_state": {"method": "r²SCAN", "program": "dft", "energy_above_hull_meV_per_atom": 3, "magnetic_order": "none"}, "notes_on_the_results": {"notes": ["The expansion isn't settled, since its modes vary so much over the zone that these wavevectors don't stand for them, to judge by the learned potentials PET-MAD and PET-OMat, on structures that the potentials relaxed and DFT didn't. The numbers that follow may be far off, and aren't counted as results. The phonons are frozen waves at 2 special wavevectors, in supercells of up to 48 atoms, with the crystal pulled and pushed by up to 0.8%. As a check, a set that samples the zone more coarsely (one special wavevector, in a supercell of 48 atoms) gives a mean coefficient of 2.7 × 10⁻⁶/K and a mean Grüneisen parameter of 0.44, both at 300 K. In one direction the two sets' coefficients differ by up to 0.9 × 10⁻⁶/K. Both sets were chosen from the lattice alone, since none of the learned potentials could guide the choice.", "At 300 K the mean linear coefficient is 2.9 × 10⁻⁶/K: 9.4 along a, 4.7 along b and 0.0 along c. The mean coefficient is 1.7 at 200 K, 3.7 at 400 K, 4.3 at 500 K, 4.8 at 700 K, 5.2 at 1000 K and 5.3 at 1300 K, and averages 4.5 from 300 to 1000 K. The modes and the stiffness are kept as at 0 K, so above 300 K a real crystal's coefficient usually rises further than these do. At 100 K these wavevectors give 0.2, which may be far off, since they stand poorly for the lowest modes.", "At 300 K the coefficient is the mean Grüneisen parameter, 0.48, times the heat capacity, 2.21 J/(K cm³), over three times the bulk modulus, 119.9 GPa by Reuss's bound, all at the volume that zero-point motion gives at 0 K. The first two multiply to the thermal pressure coefficient, by which the pressure rises at fixed volume: 1.05 MPa/K. The full quasi-harmonic approximation, which lets the crystal soften as it swells and here, as a simplification, takes each frequency as a straight line in the strain, gives 3.0 × 10⁻⁶/K, and in insulators tends to overshoot.", "The lowest third of the modes, at 189 cm⁻¹ on average and with 51% of their kinetic energy on O, have a Grüneisen parameter of 0.08, and add 0.2 × 10⁻⁶/K to the mean coefficient. For the middle third (425 cm⁻¹, 58% on O) those are 0.75 and 1.6, and for the highest (776 cm⁻¹, 66% on O) 0.95 and 1.0. In the coarser set of wavevectors the parameters differ from these by up to 0.04, and the frequencies by up to 4%. Modes with a negative Grüneisen parameter cancel 19% of what the rest adds. In the coarser set that share is 27%.", "In so low a symmetry the expansion's principal directions needn't be the cell's axes. The three principal coefficients are −8.4, 4.7 and 12.5 × 10⁻⁶/K at 300 K. The lowest lies at 67° to a, 90° to b and 39° to c, and the highest at 23° to a, 90° to b and 51° to c. At that rate β changes by +1.01° for each 1000 K.", "Zero-point motion changes the static crystal's volume by +0.72%, and warming to 300 K by a further +0.10%, which makes 12.52 Å³ per atom. That takes the bulk modulus from the static crystal's 123.1 GPa to 119.3. The heat capacity at 300 K is 16.6 J/(K·mol of atoms) at constant volume, and 16.7 at constant pressure.", "The calculated modes' frequencies follow, in cm⁻¹ at the volume of 0 K, with each one's Grüneisen parameter under an even pressure in brackets. At q = (1/2, 1/2, 0), which stands for 50.0% of the zone: 80 (0.37), 86 (−0.52), 95 (−0.34), 106 (−0.81), 136 (−0.21), 138 (−0.88), 139 (−3.06), 147 (−0.50), 153 (0.35), 162 (−0.74), 166 (−0.56), 175 (−0.20), 187 (1.26), 195 (0.78), 198 (−0.16), 202 (1.18), 215 (0.24), 229 (0.75), 230 (0.83), 238 (1.24), 254 (1.52), 254 (0.93), 283 (−0.02), 288 (0.22), 300 (−0.03), 312 (0.43), 322 (0.25), 325 (0.46), 333 (0.49), 337 (0.63), 365 (0.99), 375 (0.27), 381 (0.40), 383 (1.23), 384 (0.31), 400 (1.10), 400 (1.49), 421 (0.67), 426 (0.83), 435 (1.21), 454 (0.85), 473 (0.54), 547 (1.13), 550 (1.05), 567 (0.77), 577 (0.66), 613 (0.90), 625 (0.98), 636 (0.76), 638 (0.95), 649 (0.95), 666 (0.86), 668 (1.04), 674 (1.09), 678 (1.13), 703 (1.02), 714 (0.87), 724 (0.92), 744 (1.26), 749 (1.23), 791 (0.97), 802 (0.98), 807 (0.87), 810 (0.83), 816 (0.92), 830 (0.76), 856 (0.64), 870 (0.86), 904 (0.91), 914 (0.93), 967 (0.83), 968 (0.83). At q = (1/2, 1/2, 1/2), which stands for 50.0% of the zone: 105 (−1.04), 118 (−1.04), 120 (−0.36), 121 (0.62), 135 (−0.04), 147 (−0.17), 162 (−0.26), 163 (−0.04), 170 (0.75), 172 (0.99), 182 (0.45), 186 (1.23), 207 (0.59), 208 (−0.13), 214 (0.12), 226 (0.09), 232 (0.34), 241 (0.39), 252 (0.00), 253 (−0.01), 268 (−0.33), 272 (0.23), 286 (0.54), 288 (0.13), 300 (0.49), 300 (0.24), 313 (0.65), 318 (0.97), 336 (0.05), 344 (0.52), 351 (0.66), 352 (1.32), 368 (1.07), 379 (1.08), 380 (0.62), 388 (0.77), 409 (0.81), 418 (0.77), 432 (1.46), 442 (0.72), 465 (1.05), 477 (0.58), 496 (0.85), 516 (0.83), 530 (0.97), 570 (0.96), 592 (0.98), 611 (0.86), 623 (0.85), 636 (0.72), 667 (1.08), 675 (0.99), 678 (0.98), 685 (0.98), 707 (0.98), 710 (0.97), 728 (0.96), 730 (0.91), 746 (1.24), 751 (1.19), 769 (1.12), 769 (1.11), 832 (0.86), 834 (0.81), 843 (0.80), 858 (0.80), 861 (0.84), 870 (0.77), 911 (0.88), 917 (0.86), 925 (0.85), 945 (0.81).", "In DFT the crystal has no imaginary mode at the wavevectors that were calculated for these numbers, at the volume that it has at rest. It is stable throughout the zone in the learned potentials PET-MAD and PET-OMat, on structures that the potentials relaxed and DFT didn't. But in the learned potential PET-OMAD, which relaxes the structure in place of DFT, the crystal has an imaginary mode of 48i cm⁻¹ at rest or under a slight strain. None of the distortions that DFT tried, which a separate search in learned potentials chose and which were frozen in with nothing relaxed, lowers its energy by as much as 0.3 meV per atom. If it has a very soft mode after all, so few wavevectors miss what that adds. Left out are defects, melting and other changes of phase, and any anharmonicity beyond the modes' shift with strain.", "A separate calculation of its harmonic spectrum, by frozen waves, found no imaginary mode at its own wavevectors."]}, "run_times": {"this_property": ["The learned potential PET-OMAD, relaxation, and quasi-harmonic phonons in supercells (24-atom unit cell): 3.2 min on 16 vCPUs (AMD EPYC).", "The learned potential PET-MAD, relaxation, and quasi-harmonic phonons in supercells (24-atom unit cell): 3.7 min on 16 vCPUs (AMD EPYC).", "The learned potential PET-OMat, relaxation, and quasi-harmonic phonons in supercells (24-atom unit cell): 2.9 min on 16 vCPUs (AMD EPYC).", "The learned potential PET-MAD, search for soft phonons and shears in small supercells, with nothing relaxed (24-atom unit cell, 6 irreducible q-points): 67 s on 4 vCPUs (AMD EPYC).", "The learned potential PET-OMat, search for soft phonons and shears in small supercells, with nothing relaxed (24-atom unit cell, 6 irreducible q-points): 49 s on 4 vCPUs (AMD EPYC).", "r²SCAN single point, 5 runs (24 atoms, 135 k-points): 14 s to 2.1 min each on 4 vCPUs, summing to 4.1 min.", "r²SCAN single point, 658 runs: from 6 s (24 atoms, 80 k-points) to 22 s (48 atoms, 24 k-points) on 16 vCPUs (AMD EPYC), summing to 2.7 h.", "Together these used 46 vCPU-hours."]}}